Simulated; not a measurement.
{"molecule": "VOBr", "what": "The cross section and rate for the ionisation of bromooxovanadium by electrons, with its polarisability, in the gas", "formula": "BrOV", "about": "Each species is calculated as one molecule in vacuum, in its lowest form found. Molecules are chosen to fill series, and some have never been made.", "series": ["The ions of MOBr, in the gas", "The ions of V(O)X, in the gas", "The ions of VOₙBr, in the gas", "The ions of VOBrₙ, in the gas"], "method": {"structure": "The lowest form found of the neutral, a triplet, from starts that the learned potential OrbMol-v2 proposed. It was relaxed in ωB97X-D3(BJ), in PySCF.", "cross_section": "The binary-encounter-Bethe (BEB) model of Kim and Rudd (Phys. Rev. A 50, 3954), a formula with no fitted constant, on the binding and kinetic energies of Hartree–Fock orbitals from PySCF 2.15.1. Those are in def2-TZVP. The level with the largest share (80%) of the orbital that ωB97X-D3(BJ)'s ion lacks is moved to ωB97M-V's vertical ionisation energy, as is any that lies above that, and the others keep Hartree–Fock's energies, which are often too deep. The rates depend strongly on those levels, so they're rougher than the peak. It's the total over all the ions that a collision gives, but leaves out excitation followed by autoionisation. Orbitals of like energies are listed together. Atoms beyond Ne have that basis uncontracted, and SBKJC core potentials, after Huo and Kim (Chem. Phys. Lett. 319, 576). Ionisation from those cores is left out.", "on_G₀W₀'s_levels": "The same sum, on ωB97X-D3(BJ)'s orbitals in that basis, with their binding energies from PySCF's G₀W₀ (density-fitted, by analytic continuation), and with no level moved. Each estimates a band of the photoelectron spectrum, without spin–orbit coupling, though beyond about 20 eV a real band often breaks up into satellites. Levels that DFT puts deeper than 40 eV only keep DFT's energies, and are marked so. A level's make-up is Löwdin's, in the free atoms' orbitals. Each spin has levels of its own, which only roughly stand for the ion's multiplets.", "dipole_and_polarisability": "ωB97M-V without its VV10 term, in PySCF, with all electrons in x2c-TZVPPall and diffuse functions. The polarisability is the electronic part alone, from the dipole in small static fields."}, "checks_against_measurements": ["On 1 measured peak cross section of a transition metal's compound, BEB on Hartree–Fock's levels is off by 0.30 Å² (2.0%), but that is too few to judge. BEB on G₀W₀'s levels is off by 9.7%.", "The rates, and the cross sections away from the peak, aren't checked.", "On 23 measured first photoelectron bands of transition metals' compounds (mostly closed shells), G₀W₀ is off by a mean of 0.25 eV (2.6%) and at most 0.7 eV, which passes the limit of 5% that was set beforehand. Their deeper levels aren't checked.", "On 16 measured polarisabilities (of hydrides, halides, three metallocenes and OsO4), ωB97M-V is off by a mean of 0.31 Å³ (3.6%), which passes the limit of 6% that was set beforehand, as do its trends. It had no case like this one, so this counts as unchecked."], "doubts": ["Some of these results are doubtful; see the notes after them."], "vertical_ionisation_energy_eV": {"ωB97M-V": 9.41, "PBE0-D3(BJ)": 9.29, "r²SCAN-D4": 8.86, "B2GP-PLYP-D3(BJ)": 9.37, "CCSD(T)": 9.08}, "Hartree–Fock_orbitals_[binding_eV,kinetic_eV,electrons]": [[10.6, 27.7, 1], [10.8, 21.6, 1], [10.9, 17.3, 2], [11.6, 32.8, 1], [11.9, 21.6, 1], [13.3, 113.9, 2, "moved to the ionisation energy"], [13.5, 87.9, 1], [13.8, 61.2, 2], [15.2, 61.7, 2], [17.0, 75.3, 1], [26.9, 14.0, 2], [32.0, 83.2, 1], [35.1, 88.6, 1], [51.6, 73.7, 2], [55.1, 71.1, 1], [58.4, 72.2, 1], [59.7, 74.3, 2], [85.7, 40.5, 1], [90.9, 40.5, 1], [559.9, 794.5, 2]], "BEB_cross_section_Å²": {"10 eV": 0.034, "12 eV": 0.501, "15 eV": 1.86, "20 eV": 4.0, "30 eV": 6.56, "50 eV": 8.51, "70 eV": 8.91, "100 eV": 8.69, "200 eV": 7.04, "500 eV": 4.25, "1000 eV": 2.61}, "its_peak": {"eV": 74, "Å²": 8.92}, "BEB_rate_coefficient_for_Maxwellian_electrons_m³_per_s": {"kT = 2 eV": {"value": 2.9e-16, "with_the_methods'_highest_and_lowest_ionisation_energies": [2.9e-16, 3.2e-16]}, "kT = 3 eV": {"value": 2.3e-15, "with_the_methods'_highest_and_lowest_ionisation_energies": [2.3e-15, 2.4e-15]}, "kT = 5 eV": {"value": 1.4e-14, "with_the_methods'_highest_and_lowest_ionisation_energies": [1.4e-14, 1.5e-14]}, "kT = 10 eV": {"value": 6.8e-14, "with_the_methods'_highest_and_lowest_ionisation_energies": [6.8e-14, 7e-14]}}, "on_G₀W₀'s_levels": {"G₀W₀_levels_[binding_eV,kinetic_eV,electrons,make-up]": [[9.4, 103.5, 2, "77% V 3d"], [10.6, 18.9, 2, "94% Br 4p"], [10.6, 34.8, 1, "78% Br 4p"], [10.7, 38.8, 1, "73% Br 4p, 24% V 3d"], [11.3, 30.2, 1, "76% Br 4p"], [11.3, 35.1, 1, "69% Br 4p"], [12.9, 65.4, 4, "74% O 2p, 24% V 3d"], [13.3, 68.7, 2, "56% O 2p, 20% V 3d"], [23.0, 14.5, 2, "94% Br 4s"], [28.1, 86.7, 2, "84% O 2s"], [46.9, 73.3, 2, "100% V 3p", "DFT's"], [50.2, 73.0, 4, "97% V 3p", "DFT's"], [75.4, 40.3, 1, "98% V 3s", "DFT's"], [77.7, 40.4, 1, "98% V 3s", "DFT's"], [523.1, 793.8, 2, "100% O 1s", "DFT's"]], "BEB_cross_section_Å²": {"10 eV": 0.0391, "12 eV": 0.594, "15 eV": 2.1, "20 eV": 4.33, "30 eV": 7.08, "50 eV": 9.19, "70 eV": 9.66, "100 eV": 9.45, "200 eV": 7.67, "500 eV": 4.63, "1000 eV": 2.84}, "its_peak": {"eV": 74, "Å²": 9.67}, "BEB_rate_coefficient_for_Maxwellian_electrons_m³_per_s": {"kT = 2 eV": 3.2e-16, "kT = 3 eV": 2.6e-15, "kT = 5 eV": 1.6e-14, "kT = 10 eV": 7.4e-14}, "agreement": "Its first level, at 9.38 eV, is 1% below ωB97M-V's vertical ionisation energy without its spin–orbit shift. Its peak is 8% above that on Hartree–Fock's levels, and its rate at kT = 3 eV is 11% above theirs."}, "in_ωB97M-V": {"dipole_moment_D": 2.76, "mean_polarisability_Å³": 8.1}, "atoms_in_ωB97X-D3(BJ)_Å": "V 0.000 0.000 0.000; O -0.192 0.840 1.309; Br 1.420 -1.314 -1.435", "notes_on_the_results": {"doubts": ["In the reference determinant of B2GP-PLYP-D3(BJ), VOBr⁺ at the neutral's structure is a mixture of spins (⟨S²⟩ is 1.11, against 0.75 for a pure doublet), which makes B2GP-PLYP-D3(BJ) less sure."]}, "run_times": ["ωB97X-D3(BJ) relaxations of a neutral species, with its vibrations, and its single points in four functionals and with spin–orbit coupling, and its ions at that structure, its Hartree–Fock orbitals and its dipole in small fields, in PySCF (3 atoms): 735 s on 4 vCPUs (AMD EPYC).", "ωB97X-D3(BJ) single points of a neutral and its cation, with the neutral's Hartree–Fock orbitals and G0W0 levels, in PySCF (3 atoms): 48 s on 4 vCPUs (AMD EPYC)."]}